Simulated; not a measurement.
{"material": "Al(111) on WSi₂(110) (molybdenum disilicide structure)", "family": "metal films on silicides and a germanide", "design": {"metal": "Al(111)", "substrate": "WSi2(110)"}, "interface": "Al(111) on WSi₂(110) (molybdenum disilicide structure)", "metal_structure": "fcc", "model": "A clean film on a clean face, at 0 K. It is strained to a common cell with at least six of its atoms to a layer, and never to a smaller one or a multiple of that, even where the two lattices match, so it usually meets the face at many different sites. The work of adhesion is the work to part them, or twice the metal's surface energy if that is less. The contact angle follows from it by the Young–Dupré equation.", "method": "r²SCAN+rVV10 with PAW at 450 eV, in the DFT code. The learned potential PET-MAD searched for the face's reconstruction and the film's placing, and DFT relaxed the lowest that it found, with the ceramic's lower half held and the film's outer layers rigid. There is no dipole correction. Each material's crystal and surface energy, and an insulator's band edges, were calculated once beforehand, and aren't among this design's timed runs.", "check_against_measurements": {"summary": "No measurement of wetting was found for these crystals, so the values are unchecked. On insulating oxides and halides, the same method's changes were 0.73 J/m² off, against 0.84 for predicting none.", "properties": {}}, "known_limit": "The work to part is the strained film's, while the metal's surface energy is the unstrained one. The contact angle, the cap on the work of adhesion and any interface energy therefore mix the two, and may be biased where the strain changes the film's area by over 5%, as it does in this cell. The size of that bias wasn't calculated.", "work_of_adhesion_J_per_m2": 2.06, "work_to_part_J_per_m2": 2.8, "work_to_part_before_sides_relax_J_per_m2": 3.07, "work_to_part_by_PET_MAD_J_per_m2": 2.56, "given_back_as_sides_relax_J_per_m2": {"film": 0.14, "ceramic": 0.14}, "contact_angle_degrees": 0, "metal_surface_energy_J_per_m2": 1.03, "ceramic_surface_energy_mean_of_both_faces_J_per_m2": 2.69, "first_layer_above_highest_ceramic_atom_angstrom": 2.25, "first_layer_to_nearest_ceramic_atom": {"Al–W": {"least_angstrom": 2.61, "mean_angstrom": 2.76, "film_atoms": 7, "film_atoms_near_the_least": 7, "near_means_within_angstrom": 0.35}, "Al–Si": {"least_angstrom": 2.55, "mean_angstrom": 2.72, "film_atoms": 7, "film_atoms_near_the_least": 6, "near_means_within_angstrom": 0.35}}, "in_the_top_angstrom_of_a_cell_of_the_bare_face": "2 Si and 1 W", "area_angstrom2": 53.0, "film_principal_strains": [0.052, 0.0445], "angle_as_laid_between_film_shortest_in_plane_bond_and_face_shortest_repeat_degrees": 10.8, "k_mesh": [4, 4, 1], "crystals": ["WSi₂ is indexed in I4/mmm, with a = 3.205 Å, c = 7.796 Å, as DFT relaxed it. It started from the Crystallography Open Database's entry 1532195, which PET-MAD relaxed first."], "structure_relaxed_by_PET_MAD": {"cell_angstrom": [[6.739, 3.919, 0.0], [-0.049, 7.838, 0.0], [0.0, 0.0, 26.889]], "elements": ["W", "W", "W", "Si", "Si", "Si", "Si", "Si", "Si", "W", "W", "W", "Si", "Si", "Si", "Si", "Si", "Si", "W", "W", "W", "Si", "Si", "Si", "Si", "Si", "Si", "W", "W", "W", "Si", "Si", "Si", "Si", "Si", "Si", "Al", "Al", "Al", "Al", "Al", "Al", "Al", "Al", "Al", "Al", "Al", "Al", "Al", "Al", "Al", "Al", "Al", "Al", "Al", "Al", "Al", "Al", "Al", "Al", "Al", "Al", "Al", "Al"], "positions_angstrom": [[3.321, 9.796, 5.678], [5.6, 5.877, 5.678], [1.091, 5.877, 5.678], [5.602, 11.122, 5.501], [1.142, 3.285, 5.501], [3.372, 7.204, 5.501], [1.039, 8.469, 5.5], [3.318, 4.55, 5.5], [5.548, 8.469, 5.5], [0.0, 0.0, 7.82], [2.23, 3.919, 7.82], [4.46, 7.838, 7.82], [2.256, 1.312, 7.82], [4.486, 5.231, 7.82], [-0.023, 5.231, 7.82], [4.483, 2.607, 7.82], [6.713, 6.526, 7.82], [2.204, 6.526, 7.82], [3.37, 1.959, 10.097], [5.594, 5.892, 10.074], [1.096, 5.865, 10.074], [5.619, 3.265, 10.053], [1.112, 3.268, 10.06], [3.344, 7.184, 10.07], [1.121, 0.648, 10.054], [3.348, 4.569, 10.068], [5.577, 8.482, 10.065], [-0.048, 7.835, 12.239], [2.226, 3.92, 12.363], [4.462, 7.831, 12.379], [2.2, 9.114, 12.319], [4.493, 5.246, 12.317], [-0.052, 5.229, 12.305], [4.442, 10.476, 12.332], [6.74, 6.521, 12.316], [2.194, 6.504, 12.328], [7.961, 9.195, 14.568], [5.458, 6.44, 14.588], [10.608, 8.024, 14.594], [8.359, 6.302, 14.598], [6.686, 11.743, 14.857], [11.848, 13.278, 14.613], [9.541, 11.582, 14.616], [9.34, 9.521, 16.834], [7.303, 7.298, 16.839], [5.384, 5.003, 16.905], [10.264, 6.62, 16.832], [8.301, 12.351, 16.918], [6.431, 10.014, 16.905], [11.198, 11.731, 16.868], [10.889, 10.06, 19.085], [8.971, 7.82, 19.085], [7.052, 5.581, 19.085], [5.134, 3.342, 19.085], [9.906, 12.859, 19.085], [7.987, 10.619, 19.085], [6.069, 8.38, 19.085], [7.676, 8.94, 21.389], [5.757, 6.7, 21.389], [10.578, 8.38, 21.389], [8.659, 6.141, 21.389], [6.692, 11.739, 21.389], [11.512, 13.418, 21.389], [9.594, 11.179, 21.389]]}, "structure_relaxed_by_DFT": {"cell_angstrom": [[6.739, 3.919, 0.0], [-0.049, 7.838, 0.0], [0.0, 0.0, 26.889]], "elements": ["W", "W", "W", "Si", "Si", "Si", "Si", "Si", "Si", "W", "W", "W", "Si", "Si", "Si", "Si", "Si", "Si", "W", "W", "W", "Si", "Si", "Si", "Si", "Si", "Si", "W", "W", "W", "Si", "Si", "Si", "Si", "Si", "Si", "Al", "Al", "Al", "Al", "Al", "Al", "Al", "Al", "Al", "Al", "Al", "Al", "Al", "Al", "Al", "Al", "Al", "Al", "Al", "Al", "Al", "Al", "Al", "Al", "Al", "Al", "Al", "Al"], "positions_angstrom": [[3.321, 9.796, 5.678], [5.6, 5.877, 5.678], [1.091, 5.877, 5.678], [5.602, 11.122, 5.501], [1.142, 3.285, 5.501], [3.372, 7.204, 5.501], [1.039, 8.469, 5.5], [3.318, 4.55, 5.5], [5.548, 8.469, 5.5], [0.0, 0.0, 7.82], [2.23, 3.919, 7.82], [4.46, 7.838, 7.82], [2.256, 1.312, 7.82], [4.486, 5.231, 7.82], [-0.023, 5.231, 7.82], [4.483, 2.607, 7.82], [6.713, 6.526, 7.82], [2.204, 6.526, 7.82], [3.37, 1.956, 10.099], [5.593, 5.892, 10.087], [1.099, 5.862, 10.09], [5.614, 3.262, 10.065], [1.114, 3.266, 10.081], [3.342, 7.186, 10.09], [1.127, 0.653, 10.062], [3.351, 4.567, 10.088], [5.577, 8.486, 10.085], [-0.047, 7.839, 12.208], [2.23, 3.916, 12.35], [4.462, 7.829, 12.364], [2.196, 9.111, 12.346], [4.492, 5.239, 12.353], [-0.049, 5.231, 12.343], [4.447, 10.476, 12.359], [6.743, 6.52, 12.346], [2.205, 6.509, 12.357], [7.971, 9.18, 14.552], [5.461, 6.447, 14.571], [10.62, 7.998, 14.572], [8.339, 6.303, 14.583], [6.696, 11.751, 14.818], [11.851, 13.283, 14.596], [9.544, 11.579, 14.605], [9.353, 9.509, 16.816], [7.314, 7.322, 16.834], [5.396, 4.998, 16.886], [10.221, 6.644, 16.828], [8.284, 12.35, 16.909], [6.429, 10.04, 16.89], [11.194, 11.745, 16.874], [10.885, 10.065, 19.091], [8.966, 7.826, 19.091], [7.048, 5.587, 19.091], [5.129, 3.347, 19.091], [9.901, 12.864, 19.091], [7.982, 10.625, 19.091], [6.064, 8.386, 19.091], [7.671, 8.946, 21.394], [5.752, 6.706, 21.394], [10.573, 8.386, 21.394], [8.654, 6.146, 21.394], [6.687, 11.745, 21.394], [11.508, 13.424, 21.394], [9.589, 11.185, 21.394]]}, "work_of_adhesion_is_capped": "The calculated work to part is larger than the metal's own work of cohesion, so the work of adhesion is the latter. The work to part is the interface's, and a margin of under about 0.1 J/m² doesn't settle which would break first.", "run_times": ["search of a film's placings with PET-MAD (64 atoms): 59 s on 16 vCPUs (AMD EPYC).", "r²SCAN+rVV10 relaxation of a slab, 5 runs (28 to 64 atoms): 26 to 59 s each on 16 vCPUs (AMD EPYC, Intel Xeon)."]}